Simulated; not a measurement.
{"formula": "Ca6In2O", "space_group": "Fm-3m", "property": "surface energy and work function", "of": {"face": "(1 1 0)", "terminations": ["half a plane of Ca, with 2 Ca at 0.13 Å beneath it as cut", "half a plane of Ca, with Ca2In2O at 1.69 Å beneath it as cut"]}, "method": {"name": "r²SCAN on a slab", "program": "dft", "known_error": "In our r²SCAN tests on four faces of Fe and Ni, work functions were 0.25 to 1.0 eV too low, and Fe's mean surface energy matched measurement; other magnets' are untested."}, "notes": ["The slab was started in the crystal's magnetic order, and no other was tried at the face.", "The surface stress is rough: in our test on one face of a metal, it went from 0.8 to 1.9 N/m with the mesh and the thickness.", "The cut leaves half of one plane on each side, and a face that ends in a whole plane can have very different values.", "The cut breaks 17.2 Ca–In (3.52 Å) and 1.4 Ca–O (2.39 Å) bonds per nm², for the two new faces together.", "The slab's two sides differ, so its energy and stress are their means, and any pair of numbers is in the order of the terminations.", "The slab is bare and stoichiometric. A learned potential (PET-OMat) chose its cut and starting positions, from which r²SCAN relaxed it, with its middle held. A reconstruction may have been missed, and no other thickness was tried.", "The remaining notes are on the crystal's structure and ground state.", "r²SCAN can give a metal moments that are too large, or that the real one lacks, and can choose the wrong order."], "caution": "Some of these results are doubtful; see the notes after them.", "values": {"mean_surface_energy_J_per_m2": 0.72, "work_function_eV": [2.7, 2.78], "mean_tensile_surface_stress_averaged_over_directions_N_per_m": 0.5, "outer_atoms_move_out_from_slab_middle_A": [{"Ca": -0.25}, {"Ca": 0.0}]}, "structure": {"cell": {"a": 9.946}, "sites": [["Ca", "24e", 0.2406, 0, 0], ["In", "8c", 0.25, 0.25, 0.25], ["O", "4a", 0, 0, 0]], "relaxed_in": "r²SCAN", "starting_structure": "a calculated one from the Alexandria database", "slab": {"atoms": 27, "thickness_A": 10.5, "surface_cell": {"a": 7.03, "b": 9.95, "gamma": 90.0}}}, "ground_state": {"method": "r²SCAN", "program": "dft", "energy_above_hull_meV_per_atom": 46, "magnetic_order": "ferromagnetic", "kind_of_order_is_decided_in_this_method": false}, "notes_on_the_results": {"notes": ["Relaxing moves Ca atoms by up to 1.8 Å, so the values are of a face that has rearranged, and may no longer end as it was cut.", "Another cut of this face gives 0.8 J/m², as the mean of its two sides.", "Another cut of this face gives 0.86 J/m²."]}, "run_times": {"this_property": ["The learned potential PET-OMat, first guess at the structure, which DFT may not use (9 atoms): 11 s on 4 vCPUs (AMD EPYC).", "The learned potential PET-OMat, screening and relaxations of candidate slabs, 3 runs (at most 96 atoms): from 31 s (1 face) to 2.0 min (7 faces) on 16 vCPUs, summing to 3.6 min.", "r²SCAN relaxation in a fixed cell, 6 runs (spin-polarised, cell with vacuum): from 46 s (18 atoms, 36 k-points, 5 steps) to 6.2 min (27 atoms, 24 k-points, 5 steps) on 16 vCPUs (AMD EPYC), summing to 15 min.", "r²SCAN single point, 8 runs (spin-polarised): from 29 s (18 atoms, 64 k-points, cell with vacuum) to 4.3 min (27 atoms, 64 k-points, cell with vacuum) on 16 vCPUs (AMD EPYC), summing to 17 min.", "Together these used 9.4 vCPU-hours.", "These runs were for 5 cuts of its faces together."]}}